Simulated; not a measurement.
{"formula": "YMnCo4", "space_group": "F-43m", "property": "orbital make-up of the electronic states", "method": {"name": "r²SCAN, with Löwdin's projections of the states", "program": "our DFT code", "known_error": "In our tests on 61 crystals, our DFT code and VASP agreed within 0.05 eV on a centre and 1 point on a share nine times in ten, but another choice of orbitals often changes a share by 10 to 60% of itself, and typically moves a centre by 0.1 eV, or by 0.3 for an early metal's d and 0.7 for a metal's p."}, "notes": ["Our DFT code projects the states on free atoms' orbitals, made orthogonal by Löwdin's method, and our own script averages over energy, so counts and shares are approximate.", "A shell's centre is the mean energy of the middle 80% of its filled states, over all its element's atoms, and its marks are the means around their 10% and 90% points. Its count includes its share of the bonds, so a formally empty shell has one too.", "Energies are from the Fermi level, and states are counted down to −12 eV, or −17 for Y 4d. A shell may have gaps between its marks, so its centre is a mean and needn't be a level. Weight in a distant band can pull a mark far out, and the centre too.", "Densities of states are of both spins, and are converged to about 5%, except beside narrow peaks and in dips. Those at the Fermi level are averaged over about 0.1 eV, so beside a steep edge they take in its tail.", "The rest of the states lies in shells that aren't named, such as most elements' outer s, or in no orbital, as between the atoms. Most metals' empty p shells aren't projected on, so their neighbours' counts and shares take in part of that weight.", "The d shell of Y is wide enough to take in part of the neighbours' states, so its weight in the filled states and at the Fermi level can be too high.", "The remaining notes are on the crystal's structure and ground state.", "r²SCAN puts the magnetic metals Cr, Fe and Co too low in energy beside many of their compounds, so one that has been made can seem unstable, most of all where that element is among its competing phases.", "r²SCAN can give a metal moments that are too large, or that the real one lacks, and can choose the wrong order."], "values": {"filled_shells": {"Y 4d": {"electrons_per_atom": 2.6, "centre_eV": -2.71, "lower_mark_eV": -5.0, "upper_mark_eV": -0.8}, "Mn 3d": {"electrons_per_atom": 5.6, "centre_eV": -2.88, "lower_mark_eV": -4.3, "upper_mark_eV": -1.5}, "Co 3d": {"electrons_per_atom": 7.8, "centre_eV": -2.66, "lower_mark_eV": -4.4, "upper_mark_eV": -1.1}}, "states_at_the_fermi_level_per_eV_per_atom": 1.11, "mean_states_per_eV_per_atom_in_ranges_from_the_fermi_level": {"−1.5 to 0 eV": 0.88, "−0.3 to 0 eV": 0.7, "0 to 0.3 eV": 1.16, "0 to 1.5 eV": 0.93}, "shares_at_the_fermi_level_percent": {"Co 3d": 82, "Y 4d": 6, "Mn 3d": 4, "the rest": 8}, "states_at_the_fermi_level_per_eV_per_atom_of_its_element": {"Y 4d": 0.4, "Mn 3d": 0.27, "Co 3d": 1.36}}, "structure": {"cell": {"a": 6.945}, "sites": [["Y", "4a", 0, 0, 0], ["Mn", "4c", 0.25, 0.25, 0.25], ["Co", "16e", 0.6242, 0.6242, 0.6242]], "relaxed_in": "r²SCAN", "starting_structure": "a calculated one from the Alexandria database"}, "ground_state": {"method": "r²SCAN", "program": "our DFT code", "energy_above_hull_meV_per_atom": 32, "magnetic_order": "ferromagnetic"}, "notes_on_the_results": {"notes": ["Within 1.5 eV of the Fermi level the density of states, per eV and atom and averaged over about 0.1 eV, is highest (1.72) at −1.40 eV. Within 1.5 eV of the Fermi level it is lowest (0.37) at +1.30 eV.", "The remaining notes are on the crystal's structure and ground state.", "The search of magnetic orders also led to another form, with space group I-4m2 and 13.95 Å³ per atom, which is 4 meV per atom lower."]}, "run_times": {"this_property": ["Our DFT code, r²SCAN single point with density of states (6 atoms, 9×9×9 k-mesh, 16×16×16 k-mesh for the density of states, spin-polarised): 62 s on 4 vCPUs (AMD EPYC)."]}}